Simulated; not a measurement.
{"formula": "FeSb2F12", "space_group": "P-1", "property": "infrared spectrum", "method": {"name": "r²SCAN+U+rVV10 (U = 2.5 eV on Fe), from the harmonic vibrations at Γ and the Born charges, with those charges from Berry phases, and with the electronic permittivity in HSE06", "program": "dft", "known_error": "In our tests of r²SCAN on 200 measured infrared and Raman lines of 41 crystals, half of the frequencies were within 1.6% and nine in ten within 7%, soft ones worst, but no intensity was compared with a measurement; none of those tests was on a magnet."}, "notes": ["In our tests HSE06's electronic permittivity was 5% below the measured one in MnO, and 7 to 25% below PBEsol+U's in four oxides.", "By symmetry, the optical modes are 21Ag, seen in Raman spectra alone; and 21Au, seen in infrared spectra alone.", "Only a few kinds of bond are examined in naming a mode's motion, so it may also stretch others.", "The lines are at their harmonic, transverse frequencies. Stability away from Γ wasn't calculated. Intensities are areas, averaged over directions and for a mole of the formula as it's written. A relative one has the largest as 100, and is null where symmetry forbids the line. Only the main shares of the kinetic energy are given.", "The values leave out spin–orbit coupling.", "The remaining notes are on the crystal's structure and ground state.", "In our tests on five chlorides and bromides, the gap in r²SCAN with a U was up to 1.5 eV too narrow. We have tested no fluoride, whose gap may be several eV too narrow.", "r²SCAN+U+rVV10 can choose the wrong magnetic order, or give one to a crystal that really has none."], "values": {"infrared_active_lines": 21, "strongest_line_cm-1": 583, "its_intensity_km_per_mol": 416, "total_intensity_km_per_mol": 2938, "highest_polar_longitudinal_frequency_cm-1": 723, "lines": [{"frequency_cm-1": 59, "symmetry": "Ag", "relative_intensity": null, "raman_active": true, "kinetic_energy": "F 63%, Sb 37%"}, {"frequency_cm-1": 81, "symmetry": "Ag", "relative_intensity": null, "raman_active": true, "kinetic_energy": "F 51%, Sb 49%"}, {"frequency_cm-1": 87, "symmetry": "Au", "relative_intensity": 3, "raman_active": false, "kinetic_energy": "F 82%, Fe 17%"}, {"frequency_cm-1": 92, "symmetry": "Ag", "relative_intensity": null, "raman_active": true, "kinetic_energy": "Sb 52%, F 48%"}, {"frequency_cm-1": 99, "symmetry": "Au", "relative_intensity": 0, "raman_active": false, "kinetic_energy": "F 93%"}, {"frequency_cm-1": 106, "symmetry": "Ag", "relative_intensity": null, "raman_active": true, "kinetic_energy": "F 96%"}, {"frequency_cm-1": 110, "symmetry": "Au", "relative_intensity": 1, "raman_active": false, "kinetic_energy": "F 93%"}, {"frequency_cm-1": 124, "symmetry": "Ag", "relative_intensity": null, "raman_active": true, "kinetic_energy": "F 90%"}, {"frequency_cm-1": 160, "symmetry": "Au", "relative_intensity": 16, "raman_active": false, "kinetic_energy": "F 86%"}, {"frequency_cm-1": 163, "symmetry": "Ag", "relative_intensity": null, "raman_active": true, "kinetic_energy": "F 94%"}, {"frequency_cm-1": 166, "symmetry": "Au", "relative_intensity": 13, "raman_active": false, "kinetic_energy": "F 77%, Fe 23%"}, {"frequency_cm-1": 175, "symmetry": "Ag", "relative_intensity": null, "raman_active": true, "kinetic_energy": "F 90%"}, {"frequency_cm-1": 187, "symmetry": "Au", "relative_intensity": 22, "raman_active": false, "kinetic_energy": "F 58%, Fe 41%"}, {"frequency_cm-1": 194, "symmetry": "Ag", "relative_intensity": null, "raman_active": true, "kinetic_energy": "F 98%"}, {"frequency_cm-1": 199, "symmetry": "Au", "relative_intensity": 12, "raman_active": false, "kinetic_energy": "F 65%, Fe 30%"}, {"frequency_cm-1": 209, "symmetry": "Au", "relative_intensity": 30, "raman_active": false, "kinetic_energy": "F 60%, Fe 24%, Sb 16%"}, {"frequency_cm-1": 213, "symmetry": "Ag", "relative_intensity": null, "raman_active": true, "kinetic_energy": "F 91%"}, {"frequency_cm-1": 232, "symmetry": "Au", "relative_intensity": 38, "raman_active": false, "kinetic_energy": "F 82%"}, {"frequency_cm-1": 249, "symmetry": "Au", "relative_intensity": 35, "raman_active": false, "kinetic_energy": "F 69%, Sb 23%"}, {"frequency_cm-1": 251, "symmetry": "Ag", "relative_intensity": null, "raman_active": true, "kinetic_energy": "F 78%, Sb 22%"}, {"frequency_cm-1": 262, "symmetry": "Au", "relative_intensity": 22, "raman_active": false, "kinetic_energy": "F 69%, Sb 22%"}, {"frequency_cm-1": 270, "symmetry": "Au", "relative_intensity": 11, "raman_active": false, "kinetic_energy": "F 86%"}, {"frequency_cm-1": 277, "symmetry": "Ag", "relative_intensity": null, "raman_active": true, "kinetic_energy": "F 93%"}, {"frequency_cm-1": 279, "symmetry": "Ag", "relative_intensity": null, "raman_active": true, "kinetic_energy": "F 85%, Sb 15%"}, {"frequency_cm-1": 298, "symmetry": "Ag", "relative_intensity": null, "raman_active": true, "kinetic_energy": "F 99%"}, {"frequency_cm-1": 312, "symmetry": "Ag", "relative_intensity": null, "raman_active": true, "kinetic_energy": "F 93%"}, {"frequency_cm-1": 313, "symmetry": "Au", "relative_intensity": 21, "raman_active": false, "kinetic_energy": "F 59%, Fe 33%"}, {"frequency_cm-1": 330, "symmetry": "Au", "relative_intensity": 39, "raman_active": false, "kinetic_energy": "F 72%, Fe 19%"}, {"frequency_cm-1": 332, "symmetry": "Ag", "relative_intensity": null, "raman_active": true, "kinetic_energy": "F 88%"}, {"frequency_cm-1": 347, "symmetry": "Au", "relative_intensity": 18, "raman_active": false, "kinetic_energy": "F 77%, Fe 19%"}, {"frequency_cm-1": 432, "symmetry": "Ag", "relative_intensity": null, "raman_active": true, "kinetic_energy": "F 97%", "motion": "stretches Sb–F"}, {"frequency_cm-1": 506, "symmetry": "Ag", "relative_intensity": null, "raman_active": true, "kinetic_energy": "F 97%", "motion": "stretches Sb–F"}, {"frequency_cm-1": 510, "symmetry": "Au", "relative_intensity": 65, "raman_active": false, "kinetic_energy": "F 97%", "motion": "stretches Sb–F"}, {"frequency_cm-1": 524, "symmetry": "Au", "relative_intensity": 57, "raman_active": false, "kinetic_energy": "F 97%", "motion": "stretches Sb–F"}, {"frequency_cm-1": 583, "symmetry": "Au", "relative_intensity": 100, "raman_active": false, "kinetic_energy": "F 91%", "motion": "stretches Sb–F"}, {"frequency_cm-1": 618, "symmetry": "Ag", "relative_intensity": null, "raman_active": true, "kinetic_energy": "F 95%", "motion": "stretches Sb–F"}, {"frequency_cm-1": 673, "symmetry": "Ag", "relative_intensity": null, "raman_active": true, "kinetic_energy": "F 85%, Sb 15%", "motion": "stretches Sb–F"}, {"frequency_cm-1": 674, "symmetry": "Au", "relative_intensity": 61, "raman_active": false, "kinetic_energy": "F 88%", "motion": "stretches Sb–F"}, {"frequency_cm-1": 677, "symmetry": "Au", "relative_intensity": 75, "raman_active": false, "kinetic_energy": "F 85%", "motion": "stretches Sb–F"}, {"frequency_cm-1": 678, "symmetry": "Ag", "relative_intensity": null, "raman_active": true, "kinetic_energy": "F 85%, Sb 15%", "motion": "stretches Sb–F"}, {"frequency_cm-1": 691, "symmetry": "Au", "relative_intensity": 66, "raman_active": false, "kinetic_energy": "F 86%", "motion": "stretches Sb–F"}, {"frequency_cm-1": 704, "symmetry": "Ag", "relative_intensity": null, "raman_active": true, "kinetic_energy": "F 83%, Sb 17%", "motion": "stretches Sb–F"}]}, "structure": {"cell": {"a": 4.954, "b": 5.42, "c": 8.497, "alpha": 74.9, "beta": 90.57, "gamma": 63.67}, "sites": [["Fe", "1a", 0, 0, 0], ["Sb", "2i", 0.2622, 0.5118, 0.7313], ["F", "2i", 0.0329, 0.2579, 0.4511], ["F", "2i", 0.0056, 0.728, 0.8706], ["F", "2i", 0.0637, 0.2715, 0.7947], ["F", "2i", 0.4665, 0.7392, 0.0618], ["F", "2i", 0.464, 0.7404, 0.3708], ["F", "2i", 0.4546, 0.7427, 0.7151]], "relaxed_in": "r²SCAN+U+rVV10 (U = 2.5 eV on Fe)", "starting_structure": "a guess, made by putting other elements into another crystal's structure, and relaxing or resizing it with learned potentials"}, "ground_state": {"method": "r²SCAN+U+rVV10", "program": "dft", "energy_above_hull_meV_per_atom": 0, "magnetic_order": "antiferromagnetic"}, "notes_on_the_results": {"notes": ["The Born charges, as means over directions and each element's atoms, are 2.38 for Fe, 4.20 for Sb and −0.90 for F. A line's dipole needn't follow from the mean Born charges, since their principal values run from −1.78 to −0.59 for F."]}, "run_times": {"this_property": ["r²SCAN+U+rVV10 finite-difference Γ-point phonons with their ground state (30 atoms, 48 k-points, spin-polarised): 34 min on 16 vCPUs (Intel Xeon).", "r²SCAN+U+rVV10 single point with Berry-phase polarisation, 46 runs (30 atoms, 72 k-points, spin-polarised): 41 s to 4.5 min each on 16 vCPUs, summing to 89 min.", "HSE06 single point (30 atoms, 12 k-points, spin-polarised): 14 min on 16 vCPUs (Intel Xeon).", "HSE06 DFPT permittivity and Born charges with their ground state (30 atoms, 12 k-points, further k-points of its own for the field's response, spin-polarised): 16 min on 32 vCPUs (Intel Xeon).", "Together these used 45 vCPU-hours."]}}